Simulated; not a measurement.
{"formula": "YSiTe3", "space_group": "P-31m", "property": "refractive index and optical absorption", "method": {"name": "r²SCAN+rVV10 by independent particles, moved to HSE06's gap, without excitons, local fields, phonons or spin–orbit coupling", "program": "dft", "known_error": "In our tests on 54 crystals with direct gaps over 1.2 eV, it missed the refractive index measured below the gap by 3% on average, while Abbe numbers were about a quarter too high, and absorption near the edge was often only half the measured."}, "notes": ["Local fields would lower the index and the absorption most for light polarised perpendicular to its layers. In our tests on four layered semiconductors, that index less the one within the layers was 0.2 to 0.6 too high, so a large birefringence may be half the real one, and a small one many times too small or of the wrong sign. If p, d or f levels of Te form a band edge, spin–orbit coupling mixes them, which can brighten a weak or forbidden transition, though not one that parity forbids, and can shrink the spread between polarisations.", "The onsets share the error of HSE06's gap. In our tests on 150 semiconductors to which it gave 1 to 4 eV, HSE06 missed the measured gap by 0.3 eV on average, and was up to about 1 eV too narrow in ionic ones.", "Coordinates of k are in the reciprocal axes of the conventional cell.", "The remaining notes are on the crystal's structure and ground state.", "Without spin–orbit coupling, a narrow gap in r²SCAN+rVV10 of a compound of Sb, Te, Hg or Tl can be too wide as well as too narrow.", "With spin–orbit coupling a gap in r²SCAN+rVV10 is usually too narrow, so it needn't be nearer the real one than the gap without."], "caution": "Some of these results are doubtful; see the notes after them.", "values": {"refractive_index_at_long_wavelengths": 2.84, "electronic_permittivity": 8.09, "refractive_index_at_589_nm": 3.4, "refractive_index_at_589_nm_by_polarisation": {"across c": 3.56, "along c": 3.06}, "birefringence_at_long_wavelengths": 0.298, "birefringence_at_589_nm": 0.505, "abbe_number": null, "onset_of_direct_absorption_at_1_per_μm_eV": 1.89, "onset_above_band_gap_eV": 0.4, "onset_of_direct_absorption_at_10_per_μm_eV": 2.45, "direct_absorption_at_589_nm_per_μm": 4.1, "efficiency_of_an_ideal_solar_cell_0.5_μm_thick_by_direct_absorption_percent": 19.4}, "structure": {"cell": {"a": 7.253, "c": 7.291}, "sites": [["Y", "2c", "1/3", "2/3", 0], ["Si", "2e", 0, 0, 0.1581], ["Te", "6k", 0.3307, 0, 0.2649]], "relaxed_in": "r²SCAN+rVV10", "starting_structure": "a guess, made by putting other elements into another crystal's structure, and relaxing or resizing it with learned potentials"}, "ground_state": {"method": "r²SCAN+rVV10", "program": "dft", "energy_above_hull_meV_per_atom": 7, "magnetic_order": "none"}, "notes_on_the_results": {"notes": ["Every transition is moved up by 0.41 eV, which makes the least direct gap 1.71 eV, as in HSE06. The band gap in HSE06 is 1.49 eV, and without phonons nothing is absorbed between the two.", "The transition across r²SCAN+rVV10's least direct gap, at a point near k = (0.67, −0.33, 0.25), is forbidden or nearly so: its Kane energy 2|p|²/m is under 0.01 eV. The first transition at that point whose mean Kane energy is 1 eV or more lies 0.97 eV higher.", "Some polarisation reaches 1 per μm at 1.84 eV, and at 2.01 eV all of them do, a spread of 0.17 eV. By axis, it is first reached at 1.84 eV across c and 2.01 eV along c.", "Up to 9 eV, the mean ε₂, smoothed, has peaks of 8.0 at 3.2 eV and 13 at 5.0 eV.", "Light of 589 nm lies above the direct gap, so the index there is the real part of a complex one, which we haven't tested and which can change fast with the wavelength. The mean index rises by 0.2478 from 656 to 486 nm, for an Abbe number of 9.7, which doesn't count, since the crystal absorbs at or near those wavelengths.", "Sunlight (AM1.5G) offers 29.4 mA/cm² above the band gap of 1.49 eV, of which a film 500 nm thick on a mirror, with no reflection at its front, absorbs 17.9 by direct transitions. With only the radiative loss of a perfect absorber with that gap, a film's efficiency would be 19.4%.", "Spin–orbit coupling, which is left out, narrows the least direct gap by 0.18 eV, and may move the onsets by as much. The absorption at 589 nm could then be much stronger.", "The remaining notes are on the crystal's structure and ground state.", "The crystal lies 7 meV per atom above another structure of this formula, one from our own calculations in space group P-1."]}, "run_times": {"this_property": ["HSE06 single point with band energies (10 atoms, 4×4×4 k-mesh, bands at 4 k-points): 44 s on 16 vCPUs (AMD EPYC).", "r²SCAN+rVV10 single point with independent-particle optics, 2 runs (10 atoms, 4×4×4 k-mesh): 23 s (1 k-point for the optics, 27 empty bands) and 8.4 min (68 empty bands) on 4 vCPUs (AMD EPYC).", "Together these used 47 vCPU-minutes."]}}